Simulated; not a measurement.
{"formula": "LaPt2Cu", "space_group": "R-3m", "property": "Bader charges", "method": {"name": "r²SCAN, with Bader's analysis of the density", "program": "our DFT code", "known_error": "In our tests on over 100 crystals, our DFT code's and VASP's mean charges of an element differed by 0.01 e in the median, and by about 0.3 e at most, in perchlorates, where our DFT code's match a calculation with all the electrons."}, "notes": ["A Bader charge is not an oxidation state: in a salt it's usually smaller, and in an alloy it also counts how the atoms share the space.", "Our own script averages the atoms' charges, and gives any maximum of the density on a bond between two like atoms of a non-metal or metalloid to those atoms.", "Electrons between the atoms, as in an electride, count as an atom's unless the density has a maximum there.", "The values leave out spin–orbit coupling."], "structure": {"cell": {"a": 4.361, "c": 14.733}, "sites": [["La", "3a", 0, 0, 0], ["Pt", "6c", 0, 0, 0.206], ["Cu", "3b", 0, 0, 0.5]], "relaxed_in": "r²SCAN", "starting_structure": "a calculated one from the Alexandria database"}, "values": {"mean_charges_e": {"La": 1.68, "Pt": -0.93, "Cu": 0.17}, "mean_basin_volumes_Å3": {"La": 21.0, "Pt": 23.1, "Cu": 13.7}}, "ground_state": {"method": "r²SCAN", "program": "our DFT code", "energy_above_hull_meV_per_atom": 101, "magnetic_order": "none"}, "notes_on_the_results": {"notes": ["The remaining notes are on the crystal's structure and ground state.", "Another structure of this formula, one from Alexandria in space group R-3m too but with its atoms arranged differently, lies 75 meV per atom below the crystal."]}, "run_times": {"this_property": ["Our DFT code, r²SCAN single point with Bader charges (4 atoms, 2,700 k-points): 41 s on 4 vCPUs (Intel Xeon)."]}}